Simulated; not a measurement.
{"formula": "YbS", "space_group": "Fm-3m", "property": "formation and cohesive energy", "units": {"formation energy": "eV per atom", "cohesive energy": "eV per atom"}, "notes": ["The measured volume is a single paper's, mostly at room temperature, and other papers' can differ from it by 1 or 2%.", "These energies are for 0 K, without zero-point motion, and without spin–orbit coupling unless their method names it.", "The starting structure is a measured one from the Crystallography Open Database, with 2 atoms in the primitive cell.", "A method without structure_from relaxed the crystal itself. Its time sums all of its runs on this crystal, with any search of magnetic orders. A method with structure_from starts from that ground state, whose runs its time leaves out, and so does one with relaxed_again_from, which then relaxes the crystal by its own method. Runs on elements and free atoms, which many crystals share, are mostly left out too. Machines differ, so like runs' times can differ severalfold. K-points are counted before symmetry."], "calculated": {"the local density approximation": [{"method": "LDA", "program": "our DFT code", "notes": ["Its PAW files were made for PBE, and in tests two programs' LDA formation energies typically differed by 0.01 eV per atom, and by 0.02 in oxides."], "values": {"formation energy": -2.313}, "volume_above_measured_percent": -14.2, "vCPU_hours": 0.023, "longest_run": "Our DFT code, LDA relaxation (2 atoms, 17×17×17 k-mesh, 3 steps): 6 s on 4 vCPUs (Intel Xeon)"}], "GGAs": [{"method": "BLYP", "program": "our DFT code", "values": {"formation energy": -2.137}, "volume_above_measured_percent": 1.9, "vCPU_hours": 0.026, "longest_run": "Our DFT code, BLYP relaxation (2 atoms, 17×17×17 k-mesh, 4 steps): 8 s on 4 vCPUs (Intel Xeon)"}, {"method": "PBE", "program": "VASP 6.6.1", "values": {"formation energy": -2.113}, "volume_above_measured_percent": -5.2}, {"method": "PBE", "program": "our DFT code", "values": {"formation energy": -2.119}, "volume_above_measured_percent": -4.9, "vCPU_hours": 0.026, "longest_run": "Our DFT code, PBE relaxation (2 atoms, 17×17×17 k-mesh, 4 steps): 6 s on 4 vCPUs (Intel Xeon)"}, {"method": "PBEsol", "program": "our DFT code", "values": {"formation energy": -2.227}, "volume_above_measured_percent": -10.8, "vCPU_hours": 0.028, "longest_run": "Our DFT code, PBEsol relaxation (2 atoms, 17×17×17 k-mesh, 4 steps): 8 s on 4 vCPUs (Intel Xeon)"}, {"method": "PBEsol", "program": "VASP 6.6.1", "values": {"formation energy": -2.224}, "volume_above_measured_percent": -11.1}, {"method": "revPBE", "program": "our DFT code", "values": {"formation energy": -2.023}, "volume_above_measured_percent": -1.5, "vCPU_hours": 0.028, "longest_run": "Our DFT code, revPBE relaxation (2 atoms, 17×17×17 k-mesh, 4 steps): 8 s on 4 vCPUs (Intel Xeon)"}, {"method": "RPBE", "program": "our DFT code", "values": {"formation energy": -2.001}, "volume_above_measured_percent": -0.2, "vCPU_hours": 0.027, "longest_run": "Our DFT code, RPBE relaxation (2 atoms, 17×17×17 k-mesh, 4 steps): 9 s on 4 vCPUs (Intel Xeon)"}], "GGAs with dispersion forces": [{"method": "BEEF-vdW", "program": "VASP 6.6.1", "values": {"formation energy": -2.129}, "volume_above_measured_percent": -0.5}, {"method": "optB86b-vdW", "program": "VASP 6.6.1", "values": {"formation energy": -2.262}, "volume_above_measured_percent": -8.0}, {"method": "optB88-vdW", "program": "VASP 6.6.1", "values": {"formation energy": -2.287}, "volume_above_measured_percent": -5.8}, {"method": "PBE+D3", "program": "our DFT code", "values": {"formation energy": -2.259}, "volume_above_measured_percent": -9.5, "vCPU_hours": 0.02, "longest_run": "Our DFT code, PBE+D3 relaxation (2 atoms, 12×12×12 k-mesh, 5 steps): 5 s on 4 vCPUs (Intel Xeon)"}, {"method": "rev-vdW-DF2", "program": "VASP 6.6.1", "values": {"formation energy": -2.247}, "volume_above_measured_percent": -7.7}, {"method": "revPBE+D3", "program": "our DFT code", "values": {"formation energy": -2.307}, "volume_above_measured_percent": -10.7, "vCPU_hours": 0.03, "longest_run": "Our DFT code, revPBE+D3 relaxation (2 atoms, 17×17×17 k-mesh, 4 steps): 9 s on 4 vCPUs (Intel Xeon)"}, {"method": "rVV10", "program": "VASP 6.6.1", "values": {"formation energy": -2.194}, "volume_above_measured_percent": -4.0}, {"method": "vdW-DF-cx", "program": "VASP 6.6.1", "values": {"formation energy": -2.271}, "volume_above_measured_percent": -9.6}, {"method": "vdW-DF2", "program": "VASP 6.6.1", "values": {"formation energy": -2.212}, "volume_above_measured_percent": 3.8}, {"method": "vdW-DF3-opt2", "program": "VASP 6.6.1", "values": {"formation energy": -2.257}, "volume_above_measured_percent": -8.3}], "meta-GGAs": [{"method": "LAK", "program": "VASP 6.6.1", "values": {"formation energy": -2.373}, "volume_above_measured_percent": -2.3}, {"method": "MS2", "program": "VASP 6.6.1", "values": {"formation energy": -2.278}, "volume_above_measured_percent": -8.7}, {"method": "OFR2", "program": "VASP 6.6.1", "notes": ["In our tests this functional took one or more elements, which it isn't run on, to energies that seem too low by over 0.1 eV per atom. A compound could do the same."], "values": {"formation energy": -2.309}, "volume_above_measured_percent": -9.4}, {"method": "revTPSS", "program": "VASP 6.6.1", "notes": ["In our tests this functional took one or more elements, which it isn't run on, to energies that seem too low by over 0.1 eV per atom. A compound could do the same."], "values": {"formation energy": -2.262}, "volume_above_measured_percent": -8.9}, {"method": "r²SCAN", "program": "our DFT code", "values": {"formation energy": -2.462, "cohesive energy": 4.95}, "volume_above_measured_percent": -6.2, "vCPU_hours": 0.093, "longest_run": "Our DFT code, r²SCAN relaxation (2 atoms, 12×12×12 k-mesh, 7 steps): 39 s on 4 vCPUs (Intel Xeon)"}, {"method": "r²SCAN", "program": "VASP 6.6.1", "values": {"formation energy": -2.462, "cohesive energy": 4.96}, "volume_above_measured_percent": -6.6}, {"method": "r²SCAN", "program": "ABINIT 10.8.3", "values": {"formation energy": -2.39}, "volume_above_measured_percent": -4.7}, {"method": "r²SCAN+D3", "program": "our DFT code", "values": {"formation energy": -2.523}, "volume_above_measured_percent": -8.2, "vCPU_hours": 0.048, "longest_run": "Our DFT code, r²SCAN+D3 relaxation (2 atoms, 17×17×17 k-mesh, 4 steps): 11 s on 4 vCPUs (Intel Xeon)"}, {"method": "r²SCAN+D4", "program": "our DFT code", "values": {"formation energy": -2.503}, "volume_above_measured_percent": -7.4, "vCPU_hours": 0.049, "longest_run": "Our DFT code, r²SCAN+D4 relaxation (2 atoms, 17×17×17 k-mesh, 4 steps): 13 s on 4 vCPUs (Intel Xeon)"}, {"method": "r²SCAN+rVV10", "program": "our DFT code", "values": {"formation energy": -2.508, "cohesive energy": 5.17}, "volume_above_measured_percent": -7.9, "vCPU_hours": 0.061, "longest_run": "Our DFT code, r²SCAN+rVV10 relaxation (2 atoms, 12×12×12 k-mesh, 5 steps): 15 s on 4 vCPUs (Intel Xeon)"}, {"method": "r²SCAN-L", "program": "VASP 6.6.1", "notes": ["In our tests this functional took one or more elements, which it isn't run on, to energies that seem too low by over 0.1 eV per atom. A compound could do the same."], "values": {"formation energy": -2.341}, "volume_above_measured_percent": -5.8}, {"method": "SCAN", "program": "VASP 6.6.1", "values": {"formation energy": -2.421}, "volume_above_measured_percent": -7.9}, {"method": "r²SCAN+rVV10, corrected for spin–orbit coupling", "program": "our DFT code", "structure_from": "r²SCAN+rVV10", "spin_orbit_shift_from": {"formation energy": "r²SCAN+rVV10+SOC in our DFT code"}, "values": {"formation energy": -2.499}, "vCPU_hours": 0.11, "longest_run": "Our DFT code, r²SCAN+rVV10+SOC single point with density of states (2 atoms, 15×15×15 k-mesh): 24 s on 16 vCPUs (Intel Xeon)"}, {"method": "r²SCAN, corrected for spin–orbit coupling", "program": "our DFT code", "structure_from": "r²SCAN", "spin_orbit_shift_from": {"formation energy": "r²SCAN+SOC in our DFT code"}, "values": {"formation energy": -2.453}, "vCPU_hours": 0.019, "longest_run": "Our DFT code, r²SCAN+SOC single point with density of states (2 atoms, 15×15×15 k-mesh): 17 s on 4 vCPUs (Intel Xeon)"}], "hybrid functionals": [{"method": "B3LYP", "program": "our DFT code", "values": {"formation energy": -2.337}, "volume_above_measured_percent": 5.8, "vCPU_hours": 0.67, "longest_run": "Our DFT code, B3LYP relaxation (2 atoms, 1,024 k-points, 5 steps): 1.9 min on 16 vCPUs (Intel Xeon)"}, {"method": "HSE06", "program": "our DFT code", "values": {"formation energy": -2.282}, "volume_above_measured_percent": 1.6, "vCPU_hours": 0.8, "longest_run": "Our DFT code, HSE06 relaxation (2 atoms, 1,024 k-points, 5 steps): 1.8 min on 16 vCPUs (Intel Xeon)"}, {"method": "HSE06+D3", "program": "our DFT code", "values": {"formation energy": -2.463}, "volume_above_measured_percent": -4.4, "vCPU_hours": 0.51, "longest_run": "Our DFT code, HSE06+D3 relaxation (2 atoms, 1,024 k-points, 4 steps): 73 s on 16 vCPUs (Intel Xeon)"}, {"method": "HSEsol", "program": "our DFT code", "values": {"formation energy": -2.351}, "volume_above_measured_percent": -2.3, "vCPU_hours": 1.1, "longest_run": "Our DFT code, HSEsol single point with band energies (2 atoms, 7×7×7 k-mesh, bands at 4 k-points): 2.2 min on 16 vCPUs (Intel Xeon)"}, {"method": "PBE0", "program": "our DFT code", "values": {"formation energy": -2.304}, "volume_above_measured_percent": 1.6, "vCPU_hours": 0.82, "longest_run": "Our DFT code, PBE0 relaxation (2 atoms, 1,024 k-points, 5 steps): 1.9 min on 16 vCPUs (Intel Xeon)"}, {"method": "r²SCAN0", "program": "our DFT code", "values": {"formation energy": -2.53}, "volume_above_measured_percent": 0.8, "vCPU_hours": 0.86, "longest_run": "Our DFT code, r²SCAN0 relaxation (2 atoms, 1,024 k-points, 5 steps): 1.8 min on 16 vCPUs (Intel Xeon)"}, {"method": "r²SCANh", "program": "our DFT code", "values": {"formation energy": -2.489}, "volume_above_measured_percent": -2.5, "vCPU_hours": 2.6, "longest_run": "Our DFT code, r²SCANh relaxation (2 atoms, 1,024 k-points, 4 steps): 7.6 min on 16 vCPUs (Intel Xeon)"}, {"method": "HSE06, corrected for spin–orbit coupling", "program": "our DFT code", "structure_from": "HSE06", "spin_orbit_shift_from": {"formation energy": "r²SCAN+SOC in our DFT code"}, "values": {"formation energy": -2.261}, "vCPU_hours": 0.02, "longest_run": "Our DFT code, r²SCAN+SOC single point with density of states (2 atoms, 14×14×14 k-mesh): 18 s on 4 vCPUs (Intel Xeon)"}]}, "without_a_value": [{"methods": ["AM05 in VASP"], "why": "It ran, and gave no value of this that we count. Its report says: Elemental S couldn't be calculated in AM05, so there is no formation energy."}], "notes_on_the_results": {"notes_on_several_methods": [{"methods": ["r²SCAN", "r²SCAN+D3", "r²SCAN+D4", "r²SCAN+rVV10", "r²SCAN+rVV10, corrected for spin–orbit coupling", "r²SCAN, corrected for spin–orbit coupling"], "note": "r²SCAN binds trivalent Yb too weakly, by about 0.6 eV for each Yb atom beyond its usual error, and a compound of divalent Yb too weakly as well, in our tests against measurement."}]}}